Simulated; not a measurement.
{"formula": "ZnSnF6", "space_group": "R-3", "property": "orbital make-up of the electronic states", "method": {"name": "r²SCAN, with Löwdin's projections of the states", "program": "our DFT code", "known_error": "In our tests on 61 crystals, our DFT code and VASP agreed within 0.05 eV on a centre and 1 point on a share nine times in ten, but another choice of orbitals often changes a share by 10 to 60% of itself, and typically moves a centre by 0.1 eV, or by 0.3 for an early metal's d and 0.7 for a metal's p."}, "notes": ["Our DFT code projects the states on free atoms' orbitals, made orthogonal by Löwdin's method, and our own script averages over energy, so counts and shares are approximate.", "A shell's centre is the mean energy of the middle 80% of its filled states, over all its element's atoms, and its marks are the means around their 10% and 90% points. Its count includes its share of the bonds, so a formally empty shell has one too.", "What a shell has below the lowest energy that is counted, as in the 2s bands of N, O and F, is left out, so its count can be short.", "In our tests against measurement (in arXiv:1505.05245 and arXiv:2007.11150), r²SCAN put the d states of Zn and Cd 1.6 to 3.2 eV too high.", "Energies are from the valence-band top, and states are counted down to −12 eV, or −17 for Zn 3d and Sn 5s. A shell may have gaps between its marks, so its centre is a mean and needn't be a level. Weight in a distant band can pull a mark far out, and the centre too.", "The shares of the highest filled and the lowest empty state are means over any states that are degenerate with them. Those within 0.3 eV can differ, since a flatter band nearby can outweigh that state.", "These states are calculated without spin–orbit coupling, which would split Sn 5p.", "The remaining notes are on the crystal's structure and ground state.", "The gap of a halide in r²SCAN is typically 25 to 35% too narrow, by our tests."], "caution": "Some of these results are doubtful; see the notes after them.", "structure": {"cell": {"a": 5.139, "c": 13.935}, "sites": [["Zn", "3a", 0, 0, 0], ["Sn", "3b", 0, 0, 0.5], ["F", "18f", 0.0038, 0.3733, 0.2488]], "relaxed_in": "r²SCAN", "starting_structure": "a calculated one from the Materials Project"}, "values": {"filled_shells": {"Zn 3d": {"electrons_per_atom": 10.0, "centre_eV": -2.2, "lower_mark_eV": -3.9, "upper_mark_eV": -0.3}, "Sn 5s": {"electrons_per_atom": 0.5, "centre_eV": -6.22, "lower_mark_eV": -6.4, "upper_mark_eV": -3.8}, "Sn 5p": {"electrons_per_atom": 0.6, "centre_eV": -3.59, "lower_mark_eV": -4.7, "upper_mark_eV": -1.7}, "F 2p": {"electrons_per_atom": 5.7, "centre_eV": -2.12, "lower_mark_eV": -4.5, "upper_mark_eV": -0.8}}, "shares_within_0.3_eV_of_the_valence_band_top_percent": {"F 2p": 56, "Zn 3d": 42, "the rest": 1}, "shares_within_0.3_eV_of_the_conduction_band_bottom_percent": {"Sn 5s": 42, "F 2p": 13, "Sn 5p": 1, "the rest": 44}, "shares_of_the_highest_filled_state_percent": {"F 2p": 56, "Zn 3d": 43, "the rest": 2}, "shares_of_the_lowest_empty_state_percent": {"Sn 5s": 42, "F 2p": 12, "the rest": 46}}, "ground_state": {"method": "r²SCAN", "program": "our DFT code", "energy_above_hull_meV_per_atom": 0, "magnetic_order": "none"}, "notes_on_the_results": {"notes": ["The rest of the states lies in shells that aren't named, such as most elements' outer s, or in no orbital, as between the atoms. At the conduction-band bottom it is so large that the named shells are a poor description. Most metals' empty p shells aren't projected on, so their neighbours' counts and shares take in part of that weight."]}, "run_times": {"this_property": ["Our DFT code, r²SCAN single point with density of states (8 atoms, 6×6×6 k-mesh, 13×13×13 k-mesh for the density of states): 9 s on 16 vCPUs (AMD EPYC)."]}}